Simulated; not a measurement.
{"formula": "Ga2Ti7O6", "space_group": "C2/m", "property": "vacancy", "of": {"defect": "O vacancy", "site": ["O", "4i", 0.3108, 0, 0.5414], "charge": 0}, "method": {"name": "r²SCAN supercell, relaxed in a fixed cell", "program": "dft", "known_error": "In 25 pure metals the vacancy's energy was 0.3 eV from the measured one on average and up to 1.1 eV off, and O's in twelve oxides 0.8 eV and up to 1.9; no alloy or metallic compound was checked, and of magnetic compounds only two oxides, whose O vacancies were 0.3 and 0.9 eV too high."}, "notes": ["It is in a supercell of 60 atoms that repeats every 9.3 Å.", "In the compound the chemical potential of O is at most its element's, and wherever it is lower, the vacancy costs less by as much.", "An element's sites are numbered in the order in which the structure lists them."], "values": {"formation_energy_with_its_atom_put_in_its_element_eV": 5.68, "the_same_with_no_atom_moved_eV": 5.81, "element_as": "O₂ molecules", "change_of_net_moment_muB": 0.0}, "structure": {"cell": {"a": 17.243, "b": 2.964, "c": 7.213, "beta": 105.86}, "sites": [["Ga", "4i", 0.0619, 0, 0.6874], ["Ti", "2a", 0, 0, 0], ["Ti", "4i", 0.2101, 0, 0.6541], ["Ti", "4i", 0.3385, 0, 0.0394], ["Ti", "4i", 0.4259, 0, 0.6194], ["O", "4i", 0.2343, 0, 0.1475], ["O", "4i", 0.3108, 0, 0.5414], ["O", "4i", 0.4193, 0, 0.8831]], "relaxed_in": "r²SCAN", "starting_structure": "a calculated one from the Open Quantum Materials Database"}, "ground_state": {"method": "r²SCAN", "program": "dft", "energy_above_hull_meV_per_atom": 0, "magnetic_order": "none"}, "notes_on_the_results": {"notes": ["Of the sites that DFT relaxed, the cheapest is O2.", "Relaxing moves the nearest atoms: 4 Ti by 0.04 Å inwards on average.", "A learned potential (PET-OMat) gave DFT its first guesses, and found no other low minimum by pushing the atoms around this vacancy. Also relaxed: O1, 0.42 eV higher (its largest move is Ti's 0.08 Å); O3, 0.46 eV higher (its largest move is Ti's 0.12 Å)."]}, "run_times": {"this_property": ["The learned potential PET-OMat, relaxations of a supercell with a vacancy (59 atoms, 3 defect positions): 30 s on 16 vCPUs (AMD EPYC).", "r²SCAN relaxation in a fixed cell, 4 runs (3×3×3 k-mesh, 5 steps): from 57 s (60 atoms) to 74 s (59 atoms) on 16 vCPUs (AMD EPYC), summing to 4.3 min.", "r²SCAN single point, 11 runs: from 32 s (59 atoms, 3×3×3 k-mesh) to 6.0 min (59 atoms, 210 k-points) on 16 vCPUs, summing to 22 min.", "r²SCAN single point (15 atoms, 108 k-points): 9 s on 4 vCPUs (AMD EPYC).", "Together these used 7.1 vCPU-hours.", "Its runs, timed or not, include those on the perfect crystal, but not any shared ones behind its element's energy."]}}